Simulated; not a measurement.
{"formula": "Na2ICl", "space_group": "R-3m", "property": "spin–orbit splittings at the band edges", "method": {"name": "r²SCAN with spin–orbit coupling", "program": "dft", "known_error": "In our tests on 11 semiconductors with no atom heavier than tellurium, r²SCAN's split-off energies were typically 5% under the measured ones (in Carrier and Wei, arXiv:cond-mat/0403409), while its gaps are usually too narrow, and its spin splittings have had only one test against measurement (Sakano et al., arXiv:1205.3005)."}, "notes": ["The bands, and so the gap, were made self-consistent with spin–orbit coupling, with no atom moved.", "The crystal has an inversion, which with time reversal keeps every level twofold, so no band's spins are split.", "The remaining notes are on the crystal's structure and ground state.", "The gap of a halide in r²SCAN+rVV10 is typically 25 to 35% too narrow, by our tests.", "With spin–orbit coupling a gap in r²SCAN+rVV10 is usually too narrow, so it needn't be nearer the real one than the gap without."], "structure": {"cell": {"a": 4.248, "c": 20.729}, "sites": [["Na", "6c", 0, 0, 0.2393], ["I", "3a", 0, 0, 0], ["Cl", "3b", 0, 0, 0.5]], "relaxed_in": "r²SCAN+rVV10", "starting_structure": "a calculated one from the Alexandria database"}, "values": {"r²SCAN_gap_without_the_coupling_eV": 3.9, "r²SCAN_gap_with_the_coupling_eV": 3.55, "valence_top_at": "Γ", "conduction_bottom_at": "Γ", "valence_spin_splitting_meV": 0, "valence_spin_splitting_coefficient_α_eV_Å": 0, "conduction_spin_splitting_meV": 0, "conduction_spin_splitting_coefficient_α_eV_Å": 0}, "ground_state": {"method": "r²SCAN+rVV10", "program": "dft", "energy_above_hull_meV_per_atom": 36, "magnetic_order": "none"}, "notes_on_the_results": {"notes": ["Without the coupling, neither edge is a threefold level that lies clear of the other bands, so no split-off energy is given."]}, "run_times": {"this_property": ["r²SCAN single point, 2 runs (4 atoms): 4 s (392 k-points) and 5 s (108 k-points) on 4 vCPUs.", "r²SCAN single point with band energies, 2 runs (4 atoms, 108 k-points): 3 s (bands at 3 k-points) and 5 s (bands at 68 k-points) on 4 vCPUs (AMD EPYC).", "r²SCAN+SOC single point with band energies (4 atoms, 108 k-points, with a search for the band edges over many further k-points): 5 s on 16 vCPUs (Intel Xeon).", "Together these used 2.5 vCPU-minutes."]}}